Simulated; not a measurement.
{"formula": "C12H8FeN10", "space_group": "C2/m", "property": "Bader charges", "method": {"name": "r²SCAN+rVV10, with Bader's analysis of the density", "program": "our DFT code", "known_error": "In our tests on over 100 crystals, our DFT code's and VASP's mean charges of an element differed by 0.01 e in the median, and by about 0.3 e at most, in perchlorates, where our DFT code's match a calculation with all the electrons."}, "notes": ["Sites are numbered by element in the order of the structure's list, and are given only where an element's atoms differ by 0.05 e or more.", "A Bader charge is not an oxidation state: in a salt it's usually smaller, and in an alloy it also counts how the atoms share the space.", "Our own script averages the atoms' charges, and gives any maximum of the density on a bond between two like atoms of a non-metal or metalloid to those atoms.", "The remaining notes are on the crystal's structure and ground state.", "The gap in r²SCAN+rVV10 is typically 20 to 30% too narrow, by our tests."], "caution": "The crystal's structure or ground state is in some doubt; see the notes after the results.", "values": {"mean_charges_e": {"Fe": 1.42, "C": 0.75, "N": -1.13, "H": 0.12}, "charges_of_unlike_sites_e": {"C1": 0.5, "C2": -0.02, "C3": 0.53, "C4": -0.02, "C5": 1.74, "N1": -0.72, "N2": -0.68, "N3": -1.47, "N4": -1.39, "H1": 0.12, "H2": 0.14, "H3": 0.12, "H4": 0.09}, "mean_basin_volumes_Å3": {"Fe": 7.6, "C": 10.1, "N": 15.4, "H": 5.9}}, "structure": {"cell": {"a": 16.373, "b": 7.068, "c": 6.186, "beta": 106.56}, "sites": [["Fe", "2a", 0, 0, 0], ["C", "4i", 0.1249, 0, 0.7529], ["C", "4i", 0.2048, 0, 0.7173], ["C", "4i", 0.2586, 0, 0.1149], ["C", "4i", 0.2746, 0, 0.9059], ["C", "8j", 0.0541, 0.3427, 0.3058], ["N", "4i", 0.114, 0, 0.9596], ["N", "4i", 0.1809, 0, 0.1418], ["N", "4i", 0.4187, 0, 0.5894], ["N", "8j", 0.0336, 0.1967, 0.2207], ["H", "4i", 0.0673, 0, 0.6141], ["H", "4i", 0.2092, 0, 0.5454], ["H", "4i", 0.3101, 0, 0.2708], ["H", "4i", 0.3393, 0, 0.895]], "relaxed_in": "r²SCAN+rVV10", "starting_structure": "a measured one from the Crystallography Open Database"}, "ground_state": {"method": "r²SCAN+rVV10", "program": "our DFT code", "energy_above_hull_meV_per_atom": 322, "magnetic_order": "none"}, "notes_on_the_results": {"notes": ["The basins leave out 4% of the cell, where the density is under 0.001 electrons per bohr³.", "The remaining notes are on the crystal's structure and ground state.", "Its volume ends 12% smaller than in the measured structure from which it began. The calculation leaves out thermal and zero-point expansion.", "An atom of Fe has a shortest bond of 1.92 Å, against 2.15 in the starting structure. So it may have ended in a lower spin state than the real crystal's, and then the structure, moments and gap aren't the real one's."]}, "run_times": {"this_property": ["Our DFT code, r²SCAN+rVV10 single point with Bader charges (31 atoms, 120 k-points): 21 s on 16 vCPUs (AMD EPYC)."]}}